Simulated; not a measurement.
{"formula": "ZrP2S6", "space_group": "R3", "property": "orbital make-up of the electronic states", "method": {"name": "r²SCAN+rVV10, with Löwdin's projections of the states", "program": "our DFT code", "known_error": "In our tests on 61 crystals, our DFT code and VASP agreed within 0.05 eV on a centre and 1 point on a share nine times in ten, but another choice of orbitals often changes a share by 10 to 60% of itself, and typically moves a centre by 0.1 eV, or by 0.3 for an early metal's d and 0.7 for a metal's p."}, "notes": ["Our DFT code projects the states on free atoms' orbitals, made orthogonal by Löwdin's method, and our own script averages over energy, so counts and shares are approximate.", "A shell's centre is the mean energy of the middle 80% of its filled states, over all its element's atoms, and its marks are the means around their 10% and 90% points. Its count includes its share of the bonds, so a formally empty shell has one too.", "Energies are from the valence-band top, and states are counted down to −17 eV. A shell may have gaps between its marks, so its centre is a mean and needn't be a level. Weight in a distant band can pull a mark far out, and the centre too.", "The shares of the highest filled and the lowest empty state are means over any states that are degenerate with them. Those within 0.3 eV can differ, since a flatter band nearby can outweigh that state.", "The rest of the states lies in shells that aren't named, such as most elements' outer s, or in no orbital, as between the atoms. Most metals' empty p shells aren't projected on, so their neighbours' counts and shares take in part of that weight.", "The remaining notes are on the crystal's structure and ground state.", "The gap in r²SCAN+rVV10 is typically 20 to 30% too narrow, by our tests."], "caution": "The crystal's structure or ground state is in some doubt; see the notes after the results.", "structure": {"cell": {"a": 6.161, "c": 19.388}, "sites": [["Zr", "3a", 0, 0, 0], ["P", "3a", 0, 0, 0.2763], ["P", "3a", 0, 0, 0.3894], ["S", "9b", 0.0316, 0.3372, 0.0848], ["S", "9b", 0.0341, 0.699, 0.9143]], "relaxed_in": "r²SCAN+rVV10", "starting_structure": "a calculated one from the Alexandria database"}, "values": {"filled_shells": {"Zr 4d": {"electrons_per_atom": 2.6, "centre_eV": null, "lower_mark_eV": null, "upper_mark_eV": -0.8}, "P 3p": {"electrons_per_atom": 2.9, "centre_eV": null, "lower_mark_eV": null, "upper_mark_eV": -2.7}, "S 3p": {"electrons_per_atom": 4.5, "centre_eV": -2.22, "lower_mark_eV": -5.6, "upper_mark_eV": -0.5}}, "shares_within_0.3_eV_of_the_valence_band_top_percent": {"S 3p": 92, "P 3p": 3, "Zr 4d": 2, "the rest": 4}, "shares_within_0.3_eV_of_the_conduction_band_bottom_percent": {"Zr 4d": 59, "S 3p": 24, "P 3p": 7, "the rest": 10}, "shares_of_the_highest_filled_state_percent": {"S 3p": 93, "P 3p": 2, "Zr 4d": 1, "the rest": 4}, "shares_of_the_lowest_empty_state_percent": {"Zr 4d": 58, "S 3p": 23, "P 3p": 8, "the rest": 11}}, "ground_state": {"method": "r²SCAN+rVV10", "program": "our DFT code", "energy_above_hull_meV_per_atom": 11, "magnetic_order": "none"}, "notes_on_the_results": {"notes": ["Part of Zr 4d lies far down, among the s bands, which pull its lower mark down to −9.4 eV, and can pull its centre too, which comes out at −2.84 eV, so neither is given as a value.", "Part of P 3p lies far down, among the s bands, which pull its lower mark down to −12.9 eV, and can pull its centre too, which comes out at −7.11 eV, so neither is given as a value.", "The remaining notes are on the crystal's structure and ground state.", "The crystal lies 11 meV per atom above another structure of this formula, one from the Materials Project in space group P4_2/m."]}, "run_times": {"this_property": ["Our DFT code, r²SCAN+rVV10 single point with density of states (9 atoms, 5×5×5 k-mesh, 11×11×11 k-mesh for the density of states): 25 s on 16 vCPUs (AMD EPYC)."]}}